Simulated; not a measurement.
{"formula": "PaTi2O6", "space_group": "P-31m", "property": "band gap", "method": {"name": "HSE06, without phonons or spin–orbit coupling, but for the values that name the coupling", "program": "dft", "known_error": "We have no test on such magnets, and in our tests on 44 magnetic insulators of 3d metals HSE06 missed the measured gap by 0.7 eV on average."}, "notes": ["Whether the gap is direct is judged in the zone of the magnetic cell, which is twice as large as the crystal's primitive cell and folds its bands.", "HSE06 can hold up moments and open a false gap in a compound that is really a metal, as many with one d electron or a mixed valence are.", "That is with the moments along c, and is only an estimate, since a magnet's band edges may be other states in the two methods.", "The remaining notes are on the crystal's structure and ground state.", "Few compounds of Pa have been made, so a missing competing phase is likelier than usual.", "r²SCAN can choose the wrong magnetic order, or give one to a crystal that really has none."], "caution": "The crystal's structure or ground state is in some doubt; see the notes after the results.", "structure": {"cell": {"a": 5.078, "c": 4.842}, "sites": [["Pa", "1a", 0, 0, 0], ["Ti", "2d", "1/3", "2/3", 0.5], ["O", "6k", 0.3474, 0, 0.2724]], "relaxed_in": "r²SCAN", "starting_structure": "a calculated one from the Alexandria database"}, "values": {"band_gap_eV": 1.3, "gap_type": "indirect", "least_direct_gap_eV": 1.41, "band_gap_with_spin_orbit_eV": 1.29, "sizes_of_the_largest_moments_within_atomic_spheres_μB": {"Ti": 0.31}}, "ground_state": {"method": "r²SCAN", "program": "dft", "energy_above_hull_meV_per_atom": 14, "band_gap_eV": 0.23, "band_gap_with_spin_orbit_eV": 0.22, "magnetic_order": "antiferromagnetic", "kind_of_order_is_decided_in_this_method": false}, "notes_on_the_results": {"notes": ["The gap with spin–orbit coupling is HSE06's, less the 0.01 eV that the coupling takes from the gap in r²SCAN on this structure.", "The coupling changes the ground state's gap by at most a third, and on average narrows its direct gaps by under a third of the least one, so the bands are taken not to be inverted by it.", "The remaining notes are on the crystal's structure and ground state.", "The crystal lies 14 meV per atom above another structure of this formula, one built by analogy with a form of UTi₂O₆, in space group C2/m.", "The magnetic order is undecided, since the states that were compared may fill their orbitals differently.", "In its magnetic order, a distortion strains the crystal by up to 1.0% and shifts atoms by up to 0.07 Å, which is averaged out in the structure that is given."]}, "run_times": {"this_property": ["HSE06 single point with band energies, 2 runs (18 atoms, 36 k-points, spin-polarised): 7.0 min (bands at 6 k-points) and 7.0 min (bands at 7 k-points) on 16 vCPUs (Intel Xeon)."]}}